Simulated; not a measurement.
{"formula": "La3Ag3Au", "space_group": "Imm2", "property": "Bader charges", "method": {"name": "r²SCAN, with Bader's analysis of the density", "program": "our DFT code", "known_error": "In our tests on over 100 crystals, our DFT code's and VASP's mean charges of an element differed by 0.01 e in the median, and by about 0.3 e at most, in perchlorates, where our DFT code's match a calculation with all the electrons."}, "notes": ["Sites are numbered by element in the order of the structure's list, and are given only where an element's atoms differ by 0.05 e or more.", "A Bader charge is not an oxidation state: in a salt it's usually smaller, and in an alloy it also counts how the atoms share the space.", "Our own script averages the atoms' charges, and gives any maximum of the density on a bond between two like atoms of a non-metal or metalloid to those atoms.", "Electrons between the atoms, as in an electride, count as an atom's unless the density has a maximum there.", "The values leave out spin–orbit coupling."], "caution": "The crystal's structure or ground state is in some doubt; see the notes after the results.", "structure": {"cell": {"a": 3.893, "b": 4.686, "c": 20.747}, "sites": [["La", "2a", 0, 0, 0], ["La", "2a", 0, 0, 0.3746], ["La", "2b", 0, 0.5, 0.1805], ["Ag", "2a", 0, 0, 0.5425], ["Ag", "2a", 0, 0, 0.8259], ["Ag", "2b", 0, 0.5, 0.7518], ["Au", "2b", 0, 0.5, 0.6199]], "relaxed_in": "r²SCAN", "starting_structure": "a calculated one from the Alexandria database"}, "values": {"mean_charges_e": {"La": 1.33, "Ag": -0.94, "Au": -1.19}, "charges_of_unlike_sites_e": {"La1": 1.24, "La2": 1.19, "La3": 1.58, "Ag1": -1.02, "Ag2": -1.09, "Ag3": -0.71}, "mean_basin_volumes_Å3": {"La": 25.9, "Ag": 27.8, "Au": 27.8}}, "ground_state": {"method": "r²SCAN", "program": "our DFT code", "energy_above_hull_meV_per_atom": 48, "magnetic_order": "ferromagnetic", "kind_of_order_is_decided_in_this_method": false}, "repeats": [{"of": "Bader's analysis", "report": ["The program critic2 divided VASP's r²SCAN density of our DFT code's structure among the atoms by Bader's method.", "Bader charges, in e, as each element's mean: La +1.32, Ag −0.93 and Au −1.17.", "Where an element's atoms differ, their charges by site are: La1 +1.22, La2 +1.18, La3 +1.56, Ag1 −1.01, Ag2 −1.08 and Ag3 −0.71."]}], "notes_on_the_results": {"notes": ["The remaining notes are on the crystal's structure and ground state.", "The magnetic order is undecided, since a rougher run with opposed spins, which are slight within the atomic spheres, ended near or below parallel spins and wasn't followed up. DFT often gives a metal weak moments that the real one lacks, so this one's may not be real."]}, "run_times": {"this_property": ["Our DFT code, r²SCAN single point with Bader charges (7 atoms, 480 k-points, spin-polarised): 75 s on 16 vCPUs (AMD EPYC)."]}}